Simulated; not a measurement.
{"formula": "In4Se3", "space_group": "Pnnm", "property": "relaxed structure and formation energy", "method": {"name": "r²SCAN+rVV10", "program": "dft", "known_error": "On compounds with a large volume per atom in our tests, it missed measured formation enthalpies by 0.06 eV per atom and volumes by 1.7% on average. Its competing phases and elements may have used any of our builds. Put on one zero, their energies agreed within 0.13 meV per atom in nine of ten, but about one magnetic run in fifty ended in another state."}, "notes": ["A learned potential took the relaxation's first steps, and DFT finished it. No distortion of lower symmetry was looked for, except any that an order of spins or orbitals brings, so the crystal may be unstable against one.", "The hull is built from a list of measured and predicted phases of these elements, in the same method. Most of those were relaxed by a learned potential and then loosely by DFT, which in a few left the potential's cell as it was.", "A label such as In1 counts that element's sites, in the structure's order.", "The formation energy is relative to fcc In and trigonal Se.", "Our list of phases has no other structure of this formula, so none was compared."], "caution": "Some of these results are doubtful; see the notes after them.", "structure": {"cell": {"a": 12.369, "b": 15.302, "c": 4.099}, "sites": [["In", "4g", 0.0251, 0.1865, 0], ["In", "4g", 0.1048, 0.4253, 0], ["In", "4g", 0.1434, 0.0327, 0], ["In", "4g", 0.1607, 0.7099, 0], ["Se", "4g", 0.3432, 0.4241, 0], ["Se", "4g", 0.3484, 0.0957, 0], ["Se", "4g", 0.3609, 0.7704, 0]], "relaxed_in": "r²SCAN+rVV10", "before_relaxation": {"source": "a calculated one from the Materials Project", "space_group": "Pnnm", "cell": {"a": 12.485, "b": 15.579, "c": 4.115}, "sites": [["In", "4g", 0.0263, 0.188, 0], ["In", "4g", 0.1069, 0.4247, 0], ["In", "4g", 0.1439, 0.0361, 0], ["In", "4g", 0.1603, 0.7108, 0], ["Se", "4g", 0.343, 0.4293, 0], ["Se", "4g", 0.3472, 0.0988, 0], ["Se", "4g", 0.3599, 0.7705, 0]]}}, "values": {"formation_energy_eV_per_atom": -0.552, "energy_above_hull_meV_per_atom": 9, "cohesive_energy_eV_per_atom": 3.22, "band_gap_eV": 0.41, "gap_is_direct": false, "least_direct_gap_eV": 0.43, "density_g_per_cm3": 5.96, "volume_Å3_per_atom": 27.7, "magnetic_order": "none", "dimensions_of_bonding": 3, "is_polar": false, "nearest_neighbours_Å": {"In–Se": 2.64, "In–In": 2.77}, "neighbours": {"In1": "2 In at 2.77 and 2.79 Å and 4 Se (2 at 2.80 and 2 at 3.48 Å)", "In2": "5 Se (1 at 2.95, 2 at 3.16 and 2 at 3.37 Å) and 1 In at 3.46 Å [2 more Se at 3.79 Å]", "In3 and In4": "3 Se at 2.64 to 2.71 Å and 1 In at 2.77 to 2.79 Å [InSe₃, with angles of 99, 102 and 105°]", "Se1": "5 In (2 at 2.64, 1 at 2.95 and 2 at 3.48 Å)", "Se2": "5 In (2 at 2.70, 1 at 2.71 and 2 at 3.37 Å)", "Se3": "5 In (1 at 2.64, 2 at 2.80 and 2 at 3.16 Å)"}, "lowest_mixture_of_other_formulas": [{"formula": "InSe", "space_group": "R3m", "share_of_atoms": 0.857, "formation_energy_eV_per_atom": -0.654, "structure_is_from": "the Materials Project"}, {"formula": "In", "share_of_atoms": 0.143}], "energy_above_that_mixture_meV_per_atom": 9}, "measured": ["The measured band gap is about 0.65 eV, at 295 K, by scanning tunnelling spectroscopy, on a cleaved single crystal, taken here to be of the form with space group Pnnm (Galiy et al., Journal of Nano- and Electronic Physics, 2018).", "The measured isotropic Young's modulus is 47 GPa, from the speeds of sound, on a polycrystal (Luu et al., ACS Applied Energy Materials, 2020).", "The measured isotropic Poisson's ratio is 0.25, from the speeds of sound, on a polycrystal (Luu et al., ACS Applied Energy Materials, 2020).", "The measured longitudinal speed of sound is 3.15 km/s, on a polycrystal (Luu et al., ACS Applied Energy Materials, 2020).", "The measured transverse speed of sound is 1.81 km/s, on a polycrystal (Luu et al., ACS Applied Energy Materials, 2020).", "The measured Debye temperature is 198 K, from the speeds of sound, on a polycrystal (Luu et al., ACS Applied Energy Materials, 2020).", "The measured heat capacity is 25.46 J/(K·mol of atoms), at 323 K, by calorimetry (Luu et al., Journal of Electronic Materials, 2019).", "The measured thermal conductivity of the lattice is 0.84 W/(m K), at 323 K, from thermal diffusivity and heat capacity, on a polycrystal (assessed by Luu et al., ACS Applied Energy Materials, 2020).", "The measured elastic constants include C₁₁ = 66.5 GPa, C₁₂ = 10.8 GPa, C₁₃ = 22.4 GPa, C₃₃ = 64.3 GPa, C₄₄ = 26.6 GPa and C₆₆ = 19 GPa (quoted by Luu et al., ACS Applied Energy Materials, 2020). In this crystal's measurements, c should be the shortest and b the longest. They haven't been renamed to suit the calculated cell, which may name its axes otherwise, as may the papers.", "A measured gap includes the effects of vibrations and of spin–orbit coupling, which usually narrow it, and an optical one is lower again by the exciton's binding. Where the gap is indirect, a value that isn't said to be direct or indirect may be the lowest direct gap.", "Measured: band gap 0.65 eV.", "Measured: band gap 0.62 eV (optical measurement).", "Measured: band gap 0.65 eV (approximate)."], "notes_on_the_results": {"notes": ["With a gap as narrow as this crystal's, r²SCAN+rVV10 can put the wrong valley lowest, as it does in Ge.", "Through its 3 to 5 Se, each In shares edges with 1 to 6 In, and corners with 6 to 10 In (In–Se–In 99 to 166°).", "No moments survive from a start with parallel spins.", "The band gap is indirect, from Γ to a point near k = (0, 0.07, 0). At their nearest, the two edges' k-points lie 0.03 Å⁻¹ apart. The least direct gap lies at a point near k = (0, 0.03, 0). Here k is in the reciprocal axes of the conventional cell.", "In r²SCAN+rVV10, a gap as narrow as this crystal's is often half the real one, or less."]}, "run_times": {"relaxation_and_ground_state": ["r²SCAN+rVV10 single point (28 atoms, 12 k-points, spin-polarised): 21 s on 16 vCPUs (AMD EPYC).", "r²SCAN+rVV10 relaxation, 2 runs (28 atoms): 22 s (60 k-points, 2 steps) and 31 s (24 k-points, 8 steps) on 16 vCPUs (AMD EPYC).", "r²SCAN+rVV10 single point with band energies, 3 runs (28 atoms, 32 k-points): from 14 s (bands at 7 k-points) to 41 s (bands at 70 k-points) on 16 vCPUs (AMD EPYC), summing to 81 s.", "r²SCAN+rVV10 single point with band energies (28 atoms, 32 k-points, bands at 7 k-points): 37 s on 4 vCPUs (AMD EPYC 9R45).", "Together these used 44 vCPU-minutes."]}}